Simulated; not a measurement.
{"formula": "V5NiRu6", "space_group": "Immm", "property": "magnetic ground state among collinear orders", "method": {"name": "r²SCAN", "program": "dft", "known_error": "On metals of V to Ni other than oxides and halides in our tests, it told rightly whether a magnet has a net moment or is an antiferromagnet in 82 of 96, made strong magnets' net moments 14% too large on average, and gave moments to 13 of 22 that have no magnetic order. Its competing phases and elements may have used any of our builds. Put on one zero, their energies agreed within 0.13 meV per atom in nine of ten, but about one magnetic run in fifty ended in another state."}, "notes": ["The moments are spins alone, and a site's is that within a sphere whose radius is about 0.4 of its atom's shortest bond.", "A label such as V1 counts that element's sites, in the structure's order.", "The polarisation is averaged over about 0.1 eV.", "Moments that are too large can reverse the polarisation's sign, as they do in iron.", "In our tests r²SCAN made most magnetic metals' net moments too large, a few by over half. A weak moment can be several times too large, and even a large one may not be real."], "caution": "Some of these results are doubtful; see the notes after them.", "values": {"magnetic_order": "ferrimagnetic", "kind_of_order_is_decided_in_this_method": true, "net_moment_μB_per_formula_unit": 0.74, "magnetisation_T": 0.055, "site_moments_μB": {"V1": 0.43, "V2": 0.46, "V3": 0.51, "Ni": -0.61, "Ru1": -0.26, "Ru2": -0.19}, "spin_polarisation_at_fermi_level_percent": 60, "list_of_orders": [{"order": "the ground state's order (spins opposed in all of the Ru1–V2 pairs at 2.49 Å)", "energy_meV_per_magnetic_atom": 0}, {"order": "no moments", "energy_meV_per_magnetic_atom": 8.2}]}, "structure": {"cell": {"a": 4.201, "b": 5.996, "c": 12.545}, "sites": [["V", "2a", 0, 0, 0], ["V", "4i", 0, 0, 0.3451], ["V", "4j", 0.5, 0, 0.1692], ["Ni", "2d", 0.5, 0, 0.5], ["Ru", "4h", 0, 0.2595, 0.5], ["Ru", "8l", 0, 0.2448, 0.1699]], "relaxed_in": "r²SCAN", "starting_structure": "a calculated one from the Alexandria database"}, "ground_state": {"method": "r²SCAN", "program": "dft", "energy_above_hull_meV_per_atom": 30}, "notes_on_the_results": {"notes": ["By their coarse meshes of k-points, the list's energies can be several meV off.", "Spins are opposed in all of the Ni–V2 pairs at 2.86 Å and in none of the V1–V3 pairs at 2.99 Å. DFT often gives a metal weak moments that the real one lacks, so this one's may not be real.", "This is the lowest state found from 58 collinear starts. The list's distances and energies, per V or Ni atom, are from rougher runs with fewer k-points, on the structure relaxed from parallel spins. Some spins of a parallel start turned over by themselves, so there is no relaxed parallel state to compare with."]}}